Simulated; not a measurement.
{"material": "amorphous Ga₆₆Zn₁₈In₈Sn₈ oxide", "nominal_atomic_percent": {"Ga": 26.94, "In": 3.27, "O": 59.18, "Sn": 3.27, "Zn": 7.35}, "how_its_cells_were_made": "The learned potential PET-MAD-S 1.6 cooled 6 melts of about 100 atoms (starting temperature 2900 to 3300 K) at 64 to 200 K/ps, with its pressure corrected to DFT's, to 45% of their starting temperature, and then to 300 K in a few ps. VASP, in r²SCAN+rVV10 without spin, then relaxed each glass's atoms and volume at 0 K. Springs kept the hot anions from pairing. So fast a quench leaves more disorder than a real glass has, and the composition may really crystallise or unmix.", "cell": "Number 2 of 6. One cell's values scatter about the glass's.", "atoms_in_the_cell": {"Ga": 26, "In": 4, "O": 58, "Sn": 3, "Zn": 7}, "structure": {"method": "A learned potential's quench, last relaxed in r²SCAN+rVV10 by our DFT code.", "cubic_cell_side_angstrom": 10.545, "positions_angstrom": {"Ga": [[7.53, 8.35, 4.84], [0.41, 4.65, 0.77], [4.55, 2.64, 10.51], [6.08, 9.84, 10.31], [8.11, 3.44, 7.55], [5.57, 3.44, 5.8], [8.5, 6.19, 0.2], [7.94, 5.73, 3.18], [8.75, 6.89, 7.53], [1.2, 6.87, 9.64], [1.55, 1.41, 10.38], [5.1, 9.0, 2.41], [0.44, 4.53, 7.02], [8.26, 0.08, 1.95], [7.61, 9.91, 7.48], [7.73, 1.5, 4.98], [9.8, 7.69, 2.19], [1.32, 7.14, 6.13], [8.62, 3.06, 1.95], [0.57, 5.01, 3.86], [4.55, 8.44, 7.58], [0.2, 9.34, 4.15], [5.17, 10.52, 4.78], [0.14, 2.05, 4.12], [7.51, 1.65, 9.66], [2.72, 9.1, 10.35]], "In": [[2.6, 2.78, 5.78], [4.37, 0.8, 8.06], [4.93, 6.43, 4.53], [4.65, 6.64, 0.36]], "O": [[7.41, 3.19, 5.86], [8.03, 7.02, 1.82], [5.81, 1.73, 4.43], [0.93, 8.25, 2.83], [2.0, 7.0, 7.85], [1.39, 2.97, 0.73], [6.61, 5.95, 10.47], [4.81, 6.9, 8.72], [4.64, 8.87, 0.44], [9.71, 6.11, 3.54], [9.95, 3.25, 7.81], [7.79, 10.17, 9.64], [5.61, 1.18, 9.92], [2.28, 4.27, 7.24], [7.89, 5.32, 7.86], [5.24, 4.91, 6.94], [5.86, 9.62, 8.28], [7.68, 8.11, 6.69], [4.38, 4.44, 9.9], [7.26, 4.08, 2.71], [4.39, 2.35, 6.73], [7.02, 6.5, 4.55], [4.32, 2.74, 1.72], [4.38, 7.12, 2.53], [10.43, 6.62, 0.67], [3.25, 9.55, 8.56], [8.27, 1.67, 0.76], [4.01, 10.21, 3.27], [7.1, 10.46, 5.76], [0.53, 0.39, 3.38], [1.02, 5.03, 9.54], [1.9, 6.17, 4.68], [5.88, 8.84, 4.15], [8.96, 8.89, 3.82], [8.13, 1.44, 7.9], [9.6, 1.39, 5.53], [8.34, 1.41, 3.22], [9.47, 9.43, 1.2], [0.07, 0.83, 9.47], [10.18, 3.37, 2.94], [4.66, 4.32, 4.4], [9.54, 9.78, 7.68], [1.64, 5.09, 2.25], [0.96, 8.71, 9.65], [9.1, 4.39, 0.6], [2.64, 7.22, 0.32], [6.86, 3.31, 9.0], [8.9, 7.48, 9.29], [0.98, 8.9, 5.74], [0.6, 3.75, 5.29], [4.06, 7.41, 6.11], [2.34, 0.07, 0.8], [1.58, 1.21, 6.89], [4.13, 10.15, 6.28], [2.2, 2.23, 3.83], [6.58, 9.91, 1.61], [3.1, 2.03, 9.4], [10.26, 6.2, 6.68]], "Sn": [[6.04, 5.17, 8.73], [10.19, 1.19, 7.46], [9.69, 9.43, 9.74]], "Zn": [[2.58, 3.36, 2.3], [3.53, 5.87, 7.29], [2.31, 6.96, 2.59], [2.22, 9.93, 6.74], [2.55, 3.96, 9.16], [5.6, 3.13, 3.05], [2.37, 0.41, 2.76]]}}, "density": {"method": "The volume that VASP's r²SCAN+rVV10 gave after the learned potential's quench.", "known_error": "It was 4% from the measured density (root mean square) in 45 oxide glasses and dense films.", "g_per_cm3": 5.68}, "thermal_conductivity": {"method": "Calculated by the harmonic theory of Allen and Feldman, in r²SCAN+rVV10 without spin, by our plane-wave PAW DFT code. That relaxed the cell's atoms again at its volume, to 0.003 eV/Å, and found its force constants by perturbation theory, at 500 eV and Γ. They were interpolated to 4×4×4 wavevectors, with the long-ranged forces of the Born charges. A mode's diffusivity sums its couplings to the others by the heat flux, and we gave that sum's delta function a Gaussian's standard deviation of 1.1 meV, which is four spacings of the lower half of the modes. The modes have Bose–Einstein statistics, and the structure is frozen at every temperature. Anharmonicity, the long free paths of sound waves, any electrons' heat and a film's interfaces are left out.", "known_error": "It usually reads low, and it failed its check on films. For about 55 bulk oxide glasses at room temperature, it gave a median 0.8 of the measured value, and 0.65 to 1.1 for eight in ten. About a quarter of those were measured as diffusivities, which we multiplied by our own heat capacities. For 19 oxide and nitride films the median was 0.8 too, but that range was 0.5 to 1.6, and it predicted the changes between one laboratory's films no better than assuming none. In–Zn and In–Ga–Zn oxides read 0.45 to 0.75, and no oxide of Hf or Zr could be checked. Other temperatures are nearly unchecked, and the cold values can be much lower still, as Si₃N₄'s was at 100 K.", "at_300_k_w_per_m_k": 0.866, "along_x_y_and_z_at_300_k_w_per_m_k": [0.818, 0.917, 0.862], "by_temperature_w_per_m_k": {"100 K": 0.471, "150 K": 0.628, "200 K": 0.737, "250 K": 0.813, "300 K": 0.866, "400 K": 0.931, "500 K": 0.967, "600 K": 0.989}}, "dielectric_response": {"method": "Perturbation theory in r²SCAN+rVV10 by our DFT code, on a shifted 2×2×2 mesh, with the ions' part from the harmonic modes at Γ. One soft mode can dominate that part in a cell.", "known_error": "These weren't themselves checked against measurements. In 356 oxide cells both constants were a median 2% above those of a method in VASP, whose static constant erred by about 25% against measured oxides. That one was 1.6 to 1.8 times too high for five of nine films with much La or Zr, and only 0.4 to 0.6 of the four highest measured constants, those of Nb₂O₅, SrTa₂O₆, LaLuO₃ and a bismuth borate.", "electronic_dielectric_constant": 3.83, "static_dielectric_constant": 13.3, "mean_born_charges_e": {"Ga": 3.0, "In": 3.26, "O": -2.03, "Sn": 3.98, "Zn": 2.13}}, "notes_on_the_results": {"remarks": ["1 of the 6 melts showed Bragg peaks at first, and ended amorphous only when cooled again, faster."]}, "run_times": ["r²SCAN+rVV10 relaxation, perturbation theory with a field and Allen–Feldman sums in our DFT code (98 atoms): 565 s on 16 vCPUs (AMD EPYC)."]}